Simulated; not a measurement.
{"material": "amorphous La₄₆Hf₄₀Sc₁₄ oxide", "nominal_atomic_percent": {"Hf": 14.81, "La": 17.04, "O": 62.96, "Sc": 5.19}, "how_its_cells_were_made": "The learned potential PET-MAD-S 1.6 cooled 6 melts of about 99 atoms (starting temperature 4200 to 4500 K) at 93 to 290 K/ps, with its pressure corrected to DFT's, to 45% of their starting temperature, and then to 300 K in a few ps. VASP, in r²SCAN+rVV10 without spin, then relaxed each glass's atoms and volume at 0 K. Springs kept the hot anions from pairing. So fast a quench leaves more disorder than a real glass has, and the composition may really crystallise or unmix.", "cell": "Number 3 of 6. One cell's values scatter about the glass's.", "atoms_in_the_cell": {"Hf": 15, "La": 17, "O": 63, "Sc": 5}, "structure": {"method": "A learned potential's quench, last relaxed in r²SCAN+rVV10 by our DFT code.", "cubic_cell_side_angstrom": 11.312, "positions_angstrom": {"Hf": [[2.93, 4.25, 10.84], [0.32, 0.27, 3.5], [6.04, 1.76, 2.87], [11.0, 5.68, 4.29], [6.21, 2.04, 6.02], [5.26, 10.33, 11.1], [10.7, 7.1, 7.51], [1.58, 5.17, 7.65], [3.4, 1.37, 1.1], [0.71, 8.48, 4.33], [5.6, 9.85, 7.27], [5.92, 3.03, 11.09], [4.7, 6.93, 9.75], [10.9, 10.69, 9.01], [4.56, 4.13, 7.77]], "La": [[8.07, 8.77, 9.36], [7.83, 4.83, 8.69], [11.16, 6.9, 11.0], [8.26, 0.66, 0.45], [7.82, 7.27, 5.37], [2.69, 3.33, 4.48], [9.42, 9.11, 2.16], [10.91, 3.5, 10.14], [9.32, 3.05, 2.91], [8.53, 11.05, 5.28], [2.63, 1.19, 8.72], [5.8, 9.02, 2.88], [2.3, 9.52, 0.96], [7.6, 6.09, 0.69], [3.81, 7.01, 5.29], [10.68, 2.46, 6.43], [3.5, 10.98, 4.65]], "O": [[6.55, 7.33, 10.25], [6.34, 4.81, 10.51], [1.16, 4.89, 0.07], [5.53, 5.81, 8.17], [10.7, 7.4, 2.99], [6.65, 0.38, 7.17], [8.74, 6.68, 7.61], [4.13, 3.28, 0.87], [4.31, 3.03, 9.52], [3.8, 7.89, 2.91], [9.91, 0.29, 7.33], [10.43, 11.2, 1.83], [9.08, 5.16, 4.02], [0.37, 10.22, 10.92], [1.59, 9.91, 3.21], [4.32, 8.28, 8.11], [0.33, 3.91, 3.69], [9.39, 3.02, 8.31], [6.28, 3.18, 4.28], [0.02, 5.08, 6.27], [6.85, 3.51, 1.67], [3.81, 10.83, 7.08], [1.53, 7.27, 7.46], [7.93, 9.16, 3.92], [5.18, 9.08, 5.33], [3.88, 5.96, 0.19], [5.9, 0.53, 4.52], [1.62, 0.82, 1.89], [6.41, 3.33, 7.58], [10.11, 2.26, 0.72], [11.28, 5.69, 8.88], [7.48, 9.09, 6.96], [7.37, 2.09, 10.06], [3.55, 0.15, 10.71], [6.71, 6.77, 2.72], [2.25, 9.01, 5.56], [1.62, 1.14, 4.86], [5.94, 5.97, 5.24], [5.71, 1.15, 0.8], [1.38, 10.55, 8.16], [10.56, 7.54, 5.57], [9.33, 5.14, 10.81], [3.92, 5.07, 3.39], [2.01, 2.3, 11.06], [4.23, 10.64, 1.85], [3.11, 5.32, 9.06], [6.97, 9.87, 0.83], [10.21, 1.44, 4.33], [8.92, 11.03, 9.7], [3.15, 4.92, 6.37], [4.2, 8.67, 10.95], [10.49, 8.61, 8.79], [6.06, 10.17, 9.31], [3.94, 1.79, 3.1], [0.14, 1.2, 9.62], [1.37, 3.19, 8.01], [4.2, 2.49, 6.41], [1.52, 7.47, 1.12], [8.26, 2.04, 6.05], [9.12, 7.89, 0.19], [1.62, 6.6, 4.1], [7.9, 1.05, 2.77], [10.63, 10.04, 4.38]], "Sc": [[2.92, 6.4, 2.08], [5.93, 5.05, 3.51], [0.3, 0.85, 0.36], [8.23, 1.29, 8.3], [2.52, 9.11, 7.52]]}}, "density": {"method": "The volume that VASP's r²SCAN+rVV10 gave after the learned potential's quench.", "known_error": "It was 4% from the measured density (root mean square) in 45 oxide glasses and dense films.", "g_per_cm3": 7.19}, "thermal_conductivity": {"method": "Calculated by the harmonic theory of Allen and Feldman, in r²SCAN+rVV10 without spin, by our plane-wave PAW DFT code. That relaxed the cell's atoms again at its volume, to 0.003 eV/Å, and found its force constants by perturbation theory, at 500 eV and Γ. They were interpolated to 4×4×4 wavevectors, with the long-ranged forces of the Born charges. A mode's diffusivity sums its couplings to the others by the heat flux, and we gave that sum's delta function a Gaussian's standard deviation of 0.95 meV, which is four spacings of the lower half of the modes. The modes have Bose–Einstein statistics, and the structure is frozen at every temperature. Anharmonicity, the long free paths of sound waves, any electrons' heat and a film's interfaces are left out.", "known_error": "It usually reads low, and it failed its check on films. For about 55 bulk oxide glasses at room temperature, it gave a median 0.8 of the measured value, and 0.65 to 1.1 for eight in ten. About a quarter of those were measured as diffusivities, which we multiplied by our own heat capacities. For 19 oxide and nitride films the median was 0.8 too, but that range was 0.5 to 1.6, and it predicted the changes between one laboratory's films no better than assuming none. In–Zn and In–Ga–Zn oxides read 0.45 to 0.75, and no oxide of Hf or Zr could be checked. Other temperatures are nearly unchecked, and the cold values can be much lower still, as Si₃N₄'s was at 100 K.", "at_300_k_w_per_m_k": 0.778, "along_x_y_and_z_at_300_k_w_per_m_k": [0.828, 0.773, 0.732], "by_temperature_w_per_m_k": {"100 K": 0.419, "150 K": 0.563, "200 K": 0.663, "250 K": 0.731, "300 K": 0.778, "400 K": 0.833, "500 K": 0.862, "600 K": 0.879}}, "dielectric_response": {"method": "Perturbation theory in r²SCAN+rVV10 by our DFT code, on a shifted 2×2×2 mesh, with the ions' part from the harmonic modes at Γ. One soft mode can dominate that part in a cell.", "known_error": "These weren't themselves checked against measurements. In 356 oxide cells both constants were a median 2% above those of a method in VASP, whose static constant erred by about 25% against measured oxides. That one was 1.6 to 1.8 times too high for five of nine films with much La or Zr, and only 0.4 to 0.6 of the four highest measured constants, those of Nb₂O₅, SrTa₂O₆, LaLuO₃ and a bismuth borate.", "electronic_dielectric_constant": 4.27, "static_dielectric_constant": 23.5, "mean_born_charges_e": {"Hf": 4.85, "La": 4.19, "O": -2.57, "Sc": 3.62}}, "notes_on_the_results": {"remarks": ["1 of the 6 melts showed Bragg peaks at first, and ended amorphous only when cooled again, faster."]}, "run_times": ["r²SCAN+rVV10 relaxation, perturbation theory with a field and Allen–Feldman sums in our DFT code (100 atoms): 831 s on 16 vCPUs (AMD EPYC)."]}